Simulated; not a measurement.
{"formula": "NiAl", "space_group": "Pm-3m", "property": "the elastic constants, and the bulk, shear and Young's moduli", "method": {"name": "small strains, starting from the crystal as relaxed in vdW-DF-cx", "program": "VASP 6.6.1", "run_in": "vdW-DF-cx", "as_run": ["VASP strained the relaxed crystal, in vdW-DF-cx."], "in_general": "The cell is strained slightly along each independent direction, its atoms are relaxed, and the elastic constants are read from the stresses, in the ground state's own method and magnetic order. The moduli are Hill's means for a dense polycrystal at 0 K. They say how a perfect crystal gives at first, and nothing of when it yields or breaks. Our DFT code, VASP or ABINIT gives the forces and stresses, and our own scripts fit the constants to them. Outside our DFT code they also relax the atoms, and they correct VASP's stress for its cutoff."}, "notes": ["VASP strained the relaxed crystal, in vdW-DF-cx."], "caution": "Some of these results are doubtful; see the notes after them.", "values": {"bulk_modulus_in_GPa": 170, "shear_modulus_in_GPa": 78, "Young's_modulus_in_GPa": 202}, "structure": {"cell": {"a": 2.87}, "sites": [["Ni", "1a", 0, 0, 0], ["Al", "1b", 0.5, 0.5, 0.5]], "relaxed_in": "vdW-DF-cx", "starting_structure": "a measured one from the Crystallography Open Database"}, "notes_on_the_results": {"notes": ["Elastic constants in GPa (atoms relaxed under strains of about 2%): C₁₁ = 222, C₁₂ = 144, C₄₄ = 123.", "A polycrystal, by Hill's mean: bulk modulus 170 GPa, shear modulus 77.6 GPa, Young's modulus 202 GPa, Poisson's ratio 0.30. The crystal is so anisotropic that the mean is only a rough guide, since Reuss's and Voigt's bounds put the shear modulus between 65.8 and 89.5 GPa."]}, "run_times": {"this_calculation": ["The learned potential PET-OMat, finite-difference Hessian to precondition DFT's relaxation, 2 runs (2 atoms): 1 s each on 4 vCPUs (Intel Xeon).", "VASP, vdW-DF-cx relaxation in a fixed cell for the elastic constants, 2 runs (2 atoms, 28×28×28 k-mesh, 1 step): 1.8 to 3.3 min each on 16 vCPUs (AMD EPYC).", "Together these used 81 vCPU-minutes."]}}